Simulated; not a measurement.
{"formula": "YNi2Si2", "space_group": "I4/mmm", "property": "electric field gradients and quadrupole couplings", "method": {"name": "r²SCAN", "program": "dft", "known_error": "In our tests on 74 crystals, 83 quadrupole couplings of various elements lay typically 10% from the measured ones, and within 25% four times in five, though small ones can be far off."}, "caution": "Some of these results are doubtful; see the notes after them.", "structure": {"cell": {"a": 3.954, "c": 9.462}, "sites": [["Y", "2a", 0, 0, 0], ["Ni", "4d", 0, 0.5, 0.25], ["Si", "4e", 0, 0, 0.3715]], "relaxed_in": "r²SCAN", "starting_structure": "a measured one from the Crystallography Open Database"}, "values": {"sites": null}, "ground_state": {"method": "r²SCAN", "program": "dft", "energy_above_hull_meV_per_atom": 0, "magnetic_order": "none"}, "notes_on_the_results": {"notes": ["The gradients are for atoms at rest. Vzz is the tensor's principal value of largest size, in 10²¹ V/m², and η its asymmetry. C_Q is the size of eQVzz/h, for ⁶¹Ni, which has spin 3/2 and Q = +162 mb (Stone, IAEA, INDC(NDS)-0833, 2021). None is given as a value, since a gradient at Ni didn't settle.", "The gradient at Ni didn't settle, since its Vzz of about +0.09 changes by 0.10 on a coarser mesh of k-points.", "Vzz at other sites: Y −0.76, Si +2.21.", "At another element's site that isn't called unsure, a coarser mesh of k-points may change the gradient by up to a quarter, or by 0.04 × 10²¹ V/m² where it is small."]}, "run_times": {"this_property": ["r²SCAN single point with electric field gradients, 2 runs (5 atoms): 18 s (3,087 k-points) and 27 s (5,400 k-points) on 4 vCPUs (Intel Xeon)."]}}